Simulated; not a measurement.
{"formula": "MoCr2MnB4", "space_group": "Pmm2", "property": "relaxed structure and formation energy", "method": {"name": "r²SCAN", "program": "dft", "known_error": "On magnetic metals in our tests, it missed measured formation enthalpies by 0.08 eV per atom and volumes by 2% on average. Its competing phases and elements may have used any of our builds. Put on one zero, their energies agreed within 0.13 meV per atom in nine of ten, but about one magnetic run in fifty ended in another state."}, "notes": ["A learned potential took the relaxation's first steps, and DFT finished it. No distortion of lower symmetry was looked for, except any that an order of spins or orbitals brings, so the crystal may be unstable against one.", "The hull is built from a list of measured and predicted phases of these elements, in the same method. Most of those were relaxed by a learned potential and then loosely by DFT, which in a few left the potential's cell as it was.", "In our tests the cohesive energies of 22 transition metals missed by 0.4 eV per atom on average, and a compound carries its elements' errors in proportion.", "The states at the Fermi level are averaged over about 0.1 eV.", "A label such as Cr1 counts that element's sites, in the structure's order.", "Our list of phases has no other structure of this formula, so none was compared.", "r²SCAN puts the magnetic metals Cr, Fe and Co too low in energy beside many of their compounds, so one that has been made can seem unstable, most of all where that element is among its competing phases. In our tests, the formation energies of CoSb, Co₂P, Zr₂Co, HfCo₂, FeGe, FeSi and Cr₃Si lay about 0.1 to 0.2 eV per atom above measured ones, but those of Pt's alloys with Cr or Fe (CrPt₃, FePt, FePt₃ and Fe₃Pt) lay about as far below.", "r²SCAN can give a metal moments that are too large, or that the real one lacks, and can choose the wrong order."], "structure": {"cell": {"a": 2.962, "b": 3.008, "c": 8.006}, "sites": [["Mo", "1a", 0, 0, 0], ["Cr", "1b", 0, 0.5, 0.4976], ["Cr", "1c", 0.5, 0, 0.7027], ["Mn", "1d", 0.5, 0.5, 0.2201], ["B", "1a", 0, 0, 0.2964], ["B", "1b", 0, 0.5, 0.7779], ["B", "1c", 0.5, 0, 0.4227], ["B", "1d", 0.5, 0.5, 0.9048]], "relaxed_in": "r²SCAN", "before_relaxation": {"source": "a calculated one, made by putting other elements into a structure from the Materials Project or the Crystallography Open Database and relaxing it with the learned potential PET-OMat", "space_group": "Pmm2", "cell": {"a": 2.957, "b": 3.024, "c": 7.993}, "sites": [["Mo", "1a", 0, 0, 0], ["Cr", "1b", 0, 0.5, 0.4955], ["Cr", "1c", 0.5, 0, 0.703], ["Mn", "1d", 0.5, 0.5, 0.2218], ["B", "1a", 0, 0, 0.2938], ["B", "1b", 0, 0.5, 0.7758], ["B", "1c", 0.5, 0, 0.4213], ["B", "1d", 0.5, 0.5, 0.9035]]}}, "values": {"formation_energy_eV_per_atom": -0.425, "energy_above_hull_meV_per_atom": 35, "cohesive_energy_eV_per_atom": 5.5, "band_gap_eV": 0.0, "states_at_fermi_level_per_eV_per_atom": 0.49, "unenhanced_sommerfeld_coefficient_mJ_per_K2_per_mol_of_atoms": 1.15, "density_g_per_cm3": 6.94, "volume_Å3_per_atom": 8.92, "magnetic_order": "antiferromagnetic", "kind_of_order_is_decided_in_this_method": true, "net_moment_μB_per_formula_unit": 0.0, "dimensions_of_bonding": 3, "is_polar": true, "nearest_neighbours_Å": {"B–B": 1.79, "Cr–B": 2.19, "Mn–B": 2.2, "Mo–B": 2.24}, "neighbours": {"Mo": "7 B (4 at 2.24, 2 at 2.33 and 1 at 2.37 Å), 4 Mn at 2.75 Å, 2 Cr at 2.80 Å and 4 Mo (2 at 2.96 and 2 at 3.01 Å)", "Cr1": "7 B (4 at 2.19, 2 at 2.20 and 1 at 2.24 Å), 2 Mn at 2.67 Å and 8 Cr (4 at 2.67, 2 at 2.96 and 2 at 3.01 Å)", "Cr2": "7 B (4 at 2.20, 2 at 2.21 and 1 at 2.24 Å), 8 Cr (4 at 2.67, 2 at 2.96 and 2 at 3.01 Å) and 2 Mo at 2.80 Å", "Mn": "7 B (4 at 2.20, 2 at 2.21 and 1 at 2.52 Å), 2 Cr at 2.67 Å, 4 Mo at 2.75 Å and 4 Mn (2 at 2.96 and 2 at 3.01 Å)", "B1": "2 B at 1.79 Å (111° apart), 4 Mn at 2.20 Å, 2 Cr at 2.20 Å and 1 Mo at 2.37 Å", "B2": "2 B at 1.80 Å (111° apart), 5 Cr (4 at 2.20 and 1 at 2.24 Å) and 2 Mo at 2.33 Å", "B3": "2 B at 1.79 Å (111° apart), 5 Cr (4 at 2.19 and 1 at 2.24 Å) and 2 Mn at 2.21 Å", "B4": "2 B at 1.80 Å (111° apart), 2 Cr at 2.21 Å, 4 Mo at 2.24 Å and 1 Mn at 2.52 Å"}, "lowest_mixture_of_other_formulas": [{"formula": "CrB", "space_group": "I4_1/amd", "share_of_atoms": 0.5, "formation_energy_eV_per_atom": -0.424, "structure_is_from": "the Materials Project"}, {"formula": "MnB", "space_group": "Pnma", "share_of_atoms": 0.25, "formation_energy_eV_per_atom": -0.468, "structure_is_from": "the Materials Project"}, {"formula": "MoB", "space_group": "I4_1/amd", "share_of_atoms": 0.25, "formation_energy_eV_per_atom": -0.525, "structure_is_from": "the Materials Project"}], "energy_above_that_mixture_meV_per_atom": 35}, "notes_on_the_results": {"notes": ["The formation energy is relative to bcc Mo, antiferromagnetic bcc Cr, antiferromagnetic δ-Mn (lower in r²SCAN than its usual form) and α-rhombohedral B."]}, "run_times": {"relaxation_and_ground_state": ["The learned potential PET-OMat, first guess at the structure, which DFT may not use (8 atoms): 9 s on 4 vCPUs (Intel Xeon).", "r²SCAN single point, 13 runs (8 atoms): from 7 s (128 k-points, spin-polarised) to 45 s (560 k-points, spin-polarised, light settings) on 4 vCPUs (AMD EPYC), summing to 4.6 min.", "r²SCAN single point, 17 runs (spin-polarised): from 14 s (16 atoms, 308 k-points, light settings) to 52 s (16 atoms, 320 k-points, light settings) on 16 vCPUs (AMD EPYC), summing to 6.5 min.", "r²SCAN relaxation, 7 runs (spin-polarised): from 17 s (8 atoms, 528 k-points, 6 steps) to 48 s (16 atoms, 264 k-points, 9 steps) on 16 vCPUs (AMD EPYC), summing to 3.5 min.", "r²SCAN single point, 2 runs (16 atoms, spin-polarised, light settings): 65 s (300 k-points) and 79 s (320 k-points) on 16 vCPUs (AMD EPYC).", "r²SCAN single point (8 atoms, 560 k-points, spin-polarised, light settings): 1.7 min on 4 vCPUs (AMD EPYC).", "r²SCAN single point with band energies (16 atoms, 630 k-points, bands at 276 k-points, spin-polarised): 53 s on 16 vCPUs (AMD EPYC).", "Together these used 4.0 vCPU-hours."]}}